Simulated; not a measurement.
{"series": "A free film of tetragonal (P4₂/nmc) ZrO2 with (100) faces, 8 layers of cations thick, at its crystal's own lattice, with n × (O added as a peroxide) on each face of the cell", "what_changes": "the number n", "about": "These values are gathered from the members' own records, and the series may have further members that aren't given here. A pair of members is compared in the methods that have both. The methods disagree on it if two put it in opposite orders, each by more than any stated margin, and it's otherwise too close to tell if one is within that margin. Signs are counted likewise. A percentage is null where the mean size is within the margin. Agreement between methods doesn't show that they're right.", "quantities": [{"quantity": "the mean surface energy of its two faces, against free O2 at 0 K, in J/m²", "methods_and_checks": ["Single points, in VASP unless another code is named, on r²SCAN+rVV10 structures that the learned potential PET-MAD searched, at 0 K with static nuclei. One-shot HSE06 is HSE06's energy and levels on r²SCAN+rVV10's orbitals, without self-consistency. It hasn't been checked against measurements. A search with twice the effort, from another seed, found a lower form, by over 0.02 J/m², in 3 of 34 films with an ending or moved ions that keep their phase. The largest gain was 0.09 J/m², or 8% of their mean surface energy. The records give the forms so found, but a film with no such start may have missed as much."], "members": [{"member": "n = 1", "note": "A film that we count as having left this phase is 0.22 J/m² lower in r²SCAN+rVV10. Any faces with which it leaves its phase are passed over, so its faces needn't be those that it has at other thicknesses.", "r²SCAN+rVV10": 1.833, "r²SCAN": 1.645, "PBEsol": 1.456, "LDA": 1.554, "one-shot HSE06": 1.602, "HSE06": 1.595}, {"member": "n = 3", "note": "A film that we count as having left this phase is 0.17 J/m² lower in r²SCAN+rVV10. Any faces with which it leaves its phase are passed over, so its faces needn't be those that it has at other thicknesses.", "r²SCAN+rVV10": 2.318, "r²SCAN": 2.206, "PBEsol": 1.912, "LDA": 1.793, "one-shot HSE06": 2.239}], "agreement": {"margin": 0.02, "all methods": {"on_each_member's_sign": {"agree": 2, "disagree": 0}, "on_each_pair's_order": {"agree": 1, "disagree": 0}}, "r²SCAN against r²SCAN+rVV10": {"on_each_member's_sign": {"agree": 2, "disagree": 0}, "on_each_pair's_order": {"agree": 1, "disagree": 0}, "mean_difference": -0.15, "mean_absolute_difference_as_percent_of_the_mean_size": 7.2, "mean_absolute_difference_in_changes_between_members_as_percent_of_their_mean_size": 15.7}, "PBEsol against r²SCAN+rVV10": {"on_each_member's_sign": {"agree": 2, "disagree": 0}, "on_each_pair's_order": {"agree": 1, "disagree": 0}, "mean_difference": -0.392, "mean_absolute_difference_as_percent_of_the_mean_size": 18.9, "mean_absolute_difference_in_changes_between_members_as_percent_of_their_mean_size": 6.0}, "LDA against r²SCAN+rVV10": {"on_each_member's_sign": {"agree": 2, "disagree": 0}, "on_each_pair's_order": {"agree": 1, "disagree": 0}, "mean_difference": -0.402, "mean_absolute_difference_as_percent_of_the_mean_size": 19.4, "mean_absolute_difference_in_changes_between_members_as_percent_of_their_mean_size": 50.7}, "one-shot HSE06 against r²SCAN+rVV10": {"on_each_member's_sign": {"agree": 2, "disagree": 0}, "on_each_pair's_order": {"agree": 1, "disagree": 0}, "mean_difference": -0.155, "mean_absolute_difference_as_percent_of_the_mean_size": 7.5, "mean_absolute_difference_in_changes_between_members_as_percent_of_their_mean_size": 31.3}}}, {"quantity": "the film's energy over the compound's usual crystal, against free O2 at 0 K, in meV per cation", "methods_and_checks": ["Single points, in VASP unless another code is named, on r²SCAN+rVV10 structures that the learned potential PET-MAD searched, at 0 K with static nuclei. One-shot HSE06 is HSE06's energy and levels on r²SCAN+rVV10's orbitals, without self-consistency. It hasn't been checked against measurements. A search with twice the effort, from another seed, found a lower form, by over 0.02 J/m², in 3 of 34 films with an ending or moved ions that keep their phase. The largest gain was 0.09 J/m², or 8% of their mean surface energy. The records give the forms so found, but a film with no such start may have missed as much."], "members": [{"member": "n = 1", "note": "A film that we count as having left this phase is 0.22 J/m² lower in r²SCAN+rVV10. Any faces with which it leaves its phase are passed over, so its faces needn't be those that it has at other thicknesses.", "r²SCAN+rVV10": 595.8, "r²SCAN": 559.9, "PBEsol": 503.6, "LDA": 508.3, "one-shot HSE06": 564.2, "HSE06": 561.0}, {"member": "n = 3", "note": "A film that we count as having left this phase is 0.17 J/m² lower in r²SCAN+rVV10. Any faces with which it leaves its phase are passed over, so its faces needn't be those that it has at other thicknesses.", "r²SCAN+rVV10": 737.6, "r²SCAN": 723.6, "PBEsol": 636.7, "LDA": 578.2, "one-shot HSE06": 750.2}], "agreement": {"margin": 3.0, "all methods": {"on_each_member's_sign": {"agree": 2, "disagree": 0}, "on_each_pair's_order": {"agree": 1, "disagree": 0}}, "r²SCAN against r²SCAN+rVV10": {"on_each_member's_sign": {"agree": 2, "disagree": 0}, "on_each_pair's_order": {"agree": 1, "disagree": 0}, "mean_difference": -24.9, "mean_absolute_difference_as_percent_of_the_mean_size": 3.7, "mean_absolute_difference_in_changes_between_members_as_percent_of_their_mean_size": 15.4}, "PBEsol against r²SCAN+rVV10": {"on_each_member's_sign": {"agree": 2, "disagree": 0}, "on_each_pair's_order": {"agree": 1, "disagree": 0}, "mean_difference": -96.5, "mean_absolute_difference_as_percent_of_the_mean_size": 14.5, "mean_absolute_difference_in_changes_between_members_as_percent_of_their_mean_size": 6.1}, "LDA against r²SCAN+rVV10": {"on_each_member's_sign": {"agree": 2, "disagree": 0}, "on_each_pair's_order": {"agree": 1, "disagree": 0}, "mean_difference": -123.0, "mean_absolute_difference_as_percent_of_the_mean_size": 18.5, "mean_absolute_difference_in_changes_between_members_as_percent_of_their_mean_size": 50.7}, "one-shot HSE06 against r²SCAN+rVV10": {"on_each_member's_sign": {"agree": 2, "disagree": 0}, "on_each_pair's_order": {"agree": 1, "disagree": 0}, "mean_difference": -9.5, "mean_absolute_difference_as_percent_of_the_mean_size": 3.3, "mean_absolute_difference_in_changes_between_members_as_percent_of_their_mean_size": 31.2}}}, {"quantity": "the film's gap, in eV", "methods_and_checks": ["Single points, in VASP unless another code is named, on r²SCAN+rVV10 structures that the learned potential PET-MAD searched, at 0 K with static nuclei. One-shot HSE06 is HSE06's energy and levels on r²SCAN+rVV10's orbitals, without self-consistency. The crystals' ionisation energies in HSE06, one-shot or self-consistent, against 9 from photoemission on oxides and GaN: 7% off on average (our mark is 10%), and 3 are too large in size; the changes between them are 71% off (mark 50%), and 24 of 27 go the right way. This missed our marks. A search with twice the effort, from another seed, found a lower form, by over 0.02 J/m², in 3 of 34 films with an ending or moved ions that keep their phase. The largest gain was 0.09 J/m², or 8% of their mean surface energy. The records give the forms so found, but a film with no such start may have missed as much. One-shot gaps are wider than self-consistent ones by 10% in TiO2, 32% in CeO2, and within 5% of them in our other compounds that had both."], "members": [{"member": "n = 1", "note": "A film that we count as having left this phase is 0.22 J/m² lower in r²SCAN+rVV10. Any faces with which it leaves its phase are passed over, so its faces needn't be those that it has at other thicknesses.", "r²SCAN+rVV10": 3.63, "one-shot HSE06": 4.94, "HSE06": 4.84}, {"member": "n = 3", "note": "A film that we count as having left this phase is 0.17 J/m² lower in r²SCAN+rVV10. Any faces with which it leaves its phase are passed over, so its faces needn't be those that it has at other thicknesses.", "r²SCAN+rVV10": 3.0, "one-shot HSE06": 4.44}], "agreement": {"margin": 0.05, "all methods": {"on_each_member's_sign": {"agree": 2, "disagree": 0}, "on_each_pair's_order": {"agree": 1, "disagree": 0}}, "one-shot HSE06 against r²SCAN+rVV10": {"on_each_member's_sign": {"agree": 2, "disagree": 0}, "on_each_pair's_order": {"agree": 1, "disagree": 0}, "mean_difference": 1.38, "mean_absolute_difference_as_percent_of_the_mean_size": 41.5, "mean_absolute_difference_in_changes_between_members_as_percent_of_their_mean_size": 20.6}}}, {"quantity": "the crystal's ionisation energy through the film's faces, as their mean, in eV", "methods_and_checks": ["Single points, in VASP unless another code is named, on r²SCAN+rVV10 structures that the learned potential PET-MAD searched, at 0 K with static nuclei. One-shot HSE06 is HSE06's energy and levels on r²SCAN+rVV10's orbitals, without self-consistency. The crystals' ionisation energies in HSE06, one-shot or self-consistent, against 9 from photoemission on oxides and GaN: 7% off on average (our mark is 10%), and 3 are too large in size; the changes between them are 71% off (mark 50%), and 24 of 27 go the right way. This missed our marks. A search with twice the effort, from another seed, found a lower form, by over 0.02 J/m², in 3 of 34 films with an ending or moved ions that keep their phase. The largest gain was 0.09 J/m², or 8% of their mean surface energy. The records give the forms so found, but a film with no such start may have missed as much. One-shot gaps are wider than self-consistent ones by 10% in TiO2, 32% in CeO2, and within 5% of them in our other compounds that had both."], "members": [{"member": "n = 1", "note": "A film that we count as having left this phase is 0.22 J/m² lower in r²SCAN+rVV10. Any faces with which it leaves its phase are passed over, so its faces needn't be those that it has at other thicknesses.", "r²SCAN+rVV10": 6.95, "one-shot HSE06": 7.67, "HSE06": 7.65}, {"member": "n = 3", "note": "A film that we count as having left this phase is 0.17 J/m² lower in r²SCAN+rVV10. Any faces with which it leaves its phase are passed over, so its faces needn't be those that it has at other thicknesses.", "r²SCAN+rVV10": 8.74, "one-shot HSE06": 9.46}], "agreement": {"margin": 0.05, "all methods": {"on_each_member's_sign": {"agree": 2, "disagree": 0}, "on_each_pair's_order": {"agree": 1, "disagree": 0}}, "one-shot HSE06 against r²SCAN+rVV10": {"on_each_member's_sign": {"agree": 2, "disagree": 0}, "on_each_pair's_order": {"agree": 1, "disagree": 0}, "mean_difference": 0.72, "mean_absolute_difference_as_percent_of_the_mean_size": 9.2, "mean_absolute_difference_in_changes_between_members_as_percent_of_their_mean_size": 0.0}}}, {"quantity": "the mean surface stress, in N/m", "methods_and_checks": ["Single points, in VASP unless another code is named, on r²SCAN+rVV10 structures that the learned potential PET-MAD searched, at 0 K with static nuclei. One-shot HSE06 is HSE06's energy and levels on r²SCAN+rVV10's orbitals, without self-consistency. It hasn't been checked against measurements. A search with twice the effort, from another seed, found a lower form, by over 0.02 J/m², in 3 of 34 films with an ending or moved ions that keep their phase. The largest gain was 0.09 J/m², or 8% of their mean surface energy. The records give the forms so found, but a film with no such start may have missed as much."], "members": [{"member": "n = 1", "note": "A film that we count as having left this phase is 0.22 J/m² lower in r²SCAN+rVV10. Any faces with which it leaves its phase are passed over, so its faces needn't be those that it has at other thicknesses.", "r²SCAN+rVV10": 2.19}, {"member": "n = 3", "note": "A film that we count as having left this phase is 0.17 J/m² lower in r²SCAN+rVV10. Any faces with which it leaves its phase are passed over, so its faces needn't be those that it has at other thicknesses.", "r²SCAN+rVV10": 0.75}]}]}